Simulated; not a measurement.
{"series": "Guests making the same hops into vacancies of amorphous Mo₂C, in which only the guest changes", "guest": "Zn", "host": "amorphous Mo₂C", "what": "One Zn atom on a site of Mo, hopping into a vacancy of that site's element beside it. A real glass needn't diffuse by vacancies, which can close up, above all when it's warm.", "method": "Plane-wave PAW DFT in our DFT code, in neutral cells at the host's own lattice, with a Gaussian smearing of 0.1 eV and no vibrational terms. r²SCAN relaxed the atoms to about 0.025 eV/Å, and ran climbing-image elastic bands to 0.06, at the one k-point (¼, ¼, ¼) and without the program's default test that a top has only one unstable direction. Its energies are single points with a search for lower electronic states, on a shifted 2×2×2 mesh, with a smooth cutoff centred on 510 eV, and are extrapolated to no smearing. PBEsol and RPBE have the same structures, scaled to the host's volume in that functional, with no relaxation or search of their own, so a very low barrier can come out negative. They start from r²SCAN's state, or for a foreign guest from V to Ni afresh, with a moment on it.", "search": "The learned potential PET-MAD-S 1.6 tried 24 random vacancies, each with up to three of its nearest like atoms. 24 stayed open at both ends of a hop with a barrier, and each took its easiest such hop. r²SCAN ran 12 of them for the host's own atom, and these are among those that it confirmed. So they aren't a fair sample of all its sites, and probably favour that atom over a guest. A guest starts from that atom's band. The potential also relaxed three bowed paths for it, and r²SCAN ran the lowest that went another way, if that was about as low. Other neighbours' hops, and the vacancy's way back round the guest, weren't tried.", "definitions": "The substitution energy is that of exchanging a host atom for the guest, with both elements as reservoirs. It and the binding count from any lower state to which the host relaxed once its atom was put back (host_settled_by_eV). A vacancy's formation energy is against its own element too. The binding is positive where the guest makes the vacancy cheaper to form. The barrier is the path's top over its start. The activation over the host's own atom is the guest's barrier, less that atom's on the same hop and less the binding. An element's reference is its crystal, relaxed in each functional: hexagonal close-packed Zn; body-centred cubic Mo. A rate is (kT/h) exp(−barrier/kT), with that prefactor assumed, for a guest that is already at the start. It ignores the hop back, and so is no rate of diffusion. Neighbours lie within 0.45 Å of the sum of the two covalent radii. Charges and volumes are Bader's, and are null where the program warned of unstable basins at or beside the guest, and for Be, whose charges proved erratic. Moments are Hirshfeld's, and in a host that is otherwise no magnet a small one on the cell alone may be an artefact. atoms_near lists those within 3.6 Å of the guest, by their x, y and z from it in Å. band is at the one k-point, and gives each image's distance of the guest from its start in Å, and its energy in eV. Of the other bands, an unfinished one was usually stopped as too high, so its top is no saddle, and one to no well ends under 0.05 eV below its top. band's_warnings are the program's own codes. estimated_change_at_a_relaxed_volume_eV comes from the pressures and the bulk modulus, and isn't included in any value.", "lab_check": "This sort of host hasn't been checked. In metallic glasses, changes between guests in the main method's mean activation over the host's own atom missed those in measured activation energies of diffusion by 105% of their size.", "known_errors": "Sites differ, and one guest's barriers in one host scatter by a median 60% of their mean. A missed path leaves a barrier too high. Twice as many bowed paths from another seed moved 48 barriers by a mean of 0.000 eV (0.0% of their mean size). Going from the one k-point to the mesh moved 1309 barriers of voids and vacancies by a mean of 0.05 eV (5% of their mean size), and a 3×3×3 mesh then moved 16 voids' barriers by a mean of 0.02 eV (1% of their mean size). VASP's r²SCAN, on the same structures, differed from 23 barriers by a mean of 0.005 eV (0.5% of their mean size). The test of a top's order left 13 voids' barriers unchanged, 12 of them in metallic glasses. Three more, in trial cells of nitrides, gave no comparison, as the repeat found a lower start. No larger cell was tried.", "the_host": {"cells": "3 periodic cells with no surface, chosen from four or five for a low energy and no strong Bragg peak, though so small a cell can be partly ordered or demixed. Learned potentials quenched them from the melt (NEP89, under 1 GPa, at about 40 and 200 K/ps). The learned PET-MAD-S 1.6 annealed each briefly and kept whichever of 470 or more local disturbances, swaps of unlike atoms among them, lowered it, and r²SCAN relaxed it to about zero stress. Such a glass can still settle further, and a deposited film can be more porous, less pure or crystalline.", "atoms_in_a_cell": {"C": 36, "Mo": 72}, "in_r²SCAN_without_spin": {"density_g_cm3": 9.02, "one_cell's_rough_bulk_modulus_GPa": 280, "states_at_the_Fermi_level_per_eV_and_atom": 0.53, "mean_Bader_charges_e": {"C": -1.48, "Mo": 0.74}}}, "over_the_hops": {"on_Mo_sites": {"substitution_energy_eV": {"count": 4, "mean": {"r²SCAN": 0.68, "PBEsol": 0.76, "RPBE": 0.75}, "r²SCAN's_range": [0.13], "r²SCAN's_standard_error": 0.41, "methods'_agreement_beyond_0.05_eV": {"on_each_member's_sign": {"agree": 4, "disagree": 0}, "on_each_pair's_order": {"agree": 5, "disagree": 0, "too_close_to_tell": 1}}}, "binding_to_the_vacancy_eV": {"count": 3, "mean": {"PBEsol": 0.27, "RPBE": 0.26}, "r²SCAN's_range": [0.02], "r²SCAN's_standard_error": 0.2, "methods'_agreement_beyond_0.05_eV": {"on_each_member's_sign": {"agree": 2, "disagree": 0, "too_close_to_tell": 1}, "on_each_pair's_order": {"agree": 3, "disagree": 0}}}, "barrier_eV": {"count": 2, "mean": {"r²SCAN": 0.3, "PBEsol": 0.3, "RPBE": 0.3}, "r²SCAN's_range": [0.23, 0.36], "r²SCAN's_standard_error": 0.06, "methods'_agreement_beyond_0.05_eV": {"on_each_member's_sign": {"agree": 2, "disagree": 0}, "on_each_pair's_order": {"agree": 1, "disagree": 0}}}, "activation_over_the_host's_own_atom_eV": {"count": 2, "mean": {"PBEsol": -1.23, "RPBE": -1.17}, "r²SCAN's_range": [-0.47], "r²SCAN's_standard_error": 0.75, "methods'_agreement_beyond_0.05_eV": {"on_each_member's_sign": {"agree": 2, "disagree": 0}, "on_each_pair's_order": {"agree": 1, "disagree": 0}}}}}, "hops": [{"hop": 1, "cell": 1, "between_sites_of": "Mo", "no_barrier": "From both sites the guest relaxed to within 1 Å of one place, so it makes no hop between them.", "substitution_energy_eV": {"r²SCAN": 0.13, "PBEsol": 0.17, "RPBE": 0.22}, "binding_to_the_vacancy_eV": {"r²SCAN": 0.02, "PBEsol": 0.02, "RPBE": 0.02}, "barrier_of_the_host's_own_atom_eV": {"r²SCAN": 0.32, "PBEsol": 0.25, "RPBE": 0.34}, "vacancy's_formation_energy_with_no_guest_eV": {"r²SCAN": 1.56, "RPBE": 1.5}, "in_r²SCAN": {"with_no_vacancy": {"distance_from_the_site_Å": 0.4, "neighbours": {"C": {"count": 1, "shortest_Å": 2.3, "mean_Å": 2.3}, "Mo": {"count": 9, "shortest_Å": 2.54, "mean_Å": 2.74}}, "charge_e": -0.14, "volume_Å³": 13.0, "moment_μB": 0.0}, "at_the_start": {"neighbours": {"C": {"count": 1, "shortest_Å": 2.12, "mean_Å": 2.12}, "Mo": {"count": 8, "shortest_Å": 2.67, "mean_Å": 2.8}}, "charge_e": 0.05, "volume_Å³": 14.4, "moment_μB": 0.0, "atoms_near": "C 0.79 0.93 1.73; Mo -0.09 1.77 -2.00; Mo 2.07 -1.71 -0.07; Mo 0.43 -1.23 2.38; Mo 1.81 2.08 0.00; Mo -1.67 -0.56 -2.12; Mo -0.81 -2.69 0.21; C -2.40 -1.47 -0.40; Mo 1.71 -0.34 -2.27; Mo -2.54 -0.76 1.68; C -1.61 2.77 -0.93; Mo 2.71 0.24 1.95"}}}, {"hop": 2, "cell": 1, "between_sites_of": "Mo", "doubts": ["Some of these results are doubtful; see the notes after them."], "barrier_eV": {"r²SCAN": 0.23, "PBEsol": 0.26, "RPBE": 0.27}, "end_over_start_eV": {"r²SCAN": 0.23, "PBEsol": 0.26, "RPBE": 0.27}, "binding_to_the_vacancy_eV": {"PBEsol": 0.68, "RPBE": 0.63}, "activation_over_the_host's_own_atom_eV": {"PBEsol": -1.99, "RPBE": -1.92}, "barrier_of_the_host's_own_atom_eV": {"r²SCAN": 1.57, "PBEsol": 1.57, "RPBE": 1.57}, "vacancy's_formation_energy_with_no_guest_eV": {"r²SCAN": 2.3, "PBEsol": 2.8, "RPBE": 2.22}, "log10_of_the_hop's_rate_per_s": {"100 °C": {"r²SCAN": 9.7, "PBEsol": 9.4, "RPBE": 9.2, "spread": 0.5}, "400 °C": {"r²SCAN": 11.4, "PBEsol": 11.2, "RPBE": 11.1, "spread": 0.3}}, "in_r²SCAN": {"with_no_vacancy": {"distance_from_the_site_Å": 0.1, "neighbours": {"C": {"count": 2, "shortest_Å": 2.13, "mean_Å": 2.16}, "Mo": {"count": 10, "shortest_Å": 2.69, "mean_Å": 2.88}}, "charge_e": 0.4, "volume_Å³": 11.3, "moment_μB": 0.0}, "at_the_start": {"neighbours": {"C": {"count": 2, "shortest_Å": 2.31, "mean_Å": 2.35}, "Mo": {"count": 7, "shortest_Å": 2.66, "mean_Å": 2.81}}, "charge_e": 0.43, "volume_Å³": 12.8, "moment_μB": 0.0, "atoms_near": "C -0.68 -1.20 -1.86; C -1.62 1.68 -0.48; C 1.58 -0.59 1.85; Mo 2.65 0.20 0.22; Mo -2.41 -0.21 -1.21; Mo -1.44 1.63 1.66; Mo -1.03 -2.61 -0.28; Mo 1.11 2.39 1.06; C -1.28 -0.40 2.56; Mo 1.47 -1.55 -1.95; Mo 1.56 -2.49 0.63; C 2.21 2.06 -0.66; Mo -3.07 -0.44 1.34; Mo 0.37 0.89 3.44"}, "at_the_top": {"neighbours": {"C": {"count": 3, "shortest_Å": 2.18, "mean_Å": 2.26}, "Mo": {"count": 7, "shortest_Å": 2.86, "mean_Å": 2.99}}, "charge_e": 0.72, "volume_Å³": 12.0, "moment_μB": 0.0}, "moving_most_across_the_top": "the guest", "at_the_end": {"neighbours": {"C": {"count": 3, "shortest_Å": 2.18, "mean_Å": 2.26}, "Mo": {"count": 7, "shortest_Å": 2.86, "mean_Å": 2.99}}, "charge_e": 0.72, "volume_Å³": 12.0, "moment_μB": 0.0}, "jump_Å": 1.66, "neighbours_left_behind": 3, "other_atoms_that_moved_over_1_Å": [], "band": [[0.0, 0.0], [0.2, 0.01], [0.4, 0.04], [0.7, 0.09], [0.9, 0.15], [1.1, 0.19], [1.5, 0.21], [1.7, 0.21]], "band's_warnings": ["barrier_unreliable"], "moved_with_spin": false, "rise_in_the_cell's_pressure_from_start_to_top_GPa": -0.29, "estimated_change_at_a_relaxed_volume_eV": {"barrier": 0.0}}, "notes_on_the_results": {"doubts": ["The end lies under 0.05 eV below the top, on the band or in the single points, so the guest may fall straight back."]}}, {"hop": 3, "cell": 2, "between_sites_of": "Mo", "no_barrier": "The guest hardly rests at its start, as its path rises by under 0.05 eV, on the band or in the single points.", "no_binding": "The pair falls from its start with hardly any barrier, so that is no resting place.", "substitution_energy_eV": {"r²SCAN": 0.15, "PBEsol": 0.19, "RPBE": 0.22}, "barrier_of_the_host's_own_atom_eV": {"r²SCAN": 0.85, "PBEsol": 0.68, "RPBE": 0.78}, "vacancy's_formation_energy_with_no_guest_eV": {"r²SCAN": 2.46, "PBEsol": 2.88, "RPBE": 2.36}, "in_r²SCAN": {"with_no_vacancy": {"distance_from_the_site_Å": 0.1, "neighbours": {"C": {"count": 1, "shortest_Å": 2.18, "mean_Å": 2.18}, "Mo": {"count": 10, "shortest_Å": 2.57, "mean_Å": 2.83}}, "charge_e": 0.06, "volume_Å³": 12.6, "moment_μB": 0.0}, "at_the_start": {"neighbours": {"C": {"count": 1, "shortest_Å": 2.32, "mean_Å": 2.32}, "Mo": {"count": 7, "shortest_Å": 2.57, "mean_Å": 2.77}}, "charge_e": 0.1, "volume_Å³": 14.7, "moment_μB": 0.0}}}, {"hop": 4, "cell": 3, "between_sites_of": "Mo", "barrier_eV": {"r²SCAN": 0.36, "PBEsol": 0.34, "RPBE": 0.33}, "end_over_start_eV": {"r²SCAN": -0.08, "PBEsol": -0.17, "RPBE": -0.12}, "substitution_energy_eV": {"r²SCAN": 0.56, "PBEsol": 0.65, "RPBE": 0.66}, "binding_to_the_vacancy_eV": {"r²SCAN": 0.08, "PBEsol": 0.1, "RPBE": 0.14}, "activation_over_the_host's_own_atom_eV": {"r²SCAN": -0.47, "PBEsol": -0.47, "RPBE": -0.41}, "barrier_of_the_host's_own_atom_eV": {"r²SCAN": 0.75, "PBEsol": 0.71, "RPBE": 0.61}, "vacancy's_formation_energy_with_no_guest_eV": {"r²SCAN": 1.33, "PBEsol": 1.71, "RPBE": 1.27}, "log10_of_the_hop's_rate_per_s": {"100 °C": {"r²SCAN": 8.0, "PBEsol": 8.3, "RPBE": 8.4, "spread": 0.4}, "400 °C": {"r²SCAN": 10.4, "PBEsol": 10.6, "RPBE": 10.7, "spread": 0.3}}, "in_r²SCAN": {"with_no_vacancy": {"distance_from_the_site_Å": 0.3, "neighbours": {"C": {"count": 1, "shortest_Å": 2.41, "mean_Å": 2.41}, "Mo": {"count": 10, "shortest_Å": 2.55, "mean_Å": 2.8}}, "charge_e": 0.01, "volume_Å³": 12.2, "moment_μB": 0.0}, "at_the_start": {"neighbours": {"C": {"count": 1, "shortest_Å": 2.4, "mean_Å": 2.4}, "Mo": {"count": 9, "shortest_Å": 2.55, "mean_Å": 2.81}}, "charge_e": 0.08, "volume_Å³": 12.7, "moment_μB": 0.0, "atoms_near": "C 1.13 2.10 0.27; C -0.88 0.52 2.24; Mo 1.46 -2.01 0.59; Mo -2.44 0.43 0.81; Mo -0.45 2.26 -1.26; Mo 2.63 0.52 -0.12; C 2.13 -1.06 -1.29; Mo -1.44 -0.11 -2.31; Mo -1.63 -2.30 -0.50; Mo -0.88 -1.50 2.34; Mo 0.64 -2.21 -2.08; Mo 1.56 0.41 -2.77; C -2.67 -1.63 1.25; Mo -0.83 2.57 2.27"}, "at_the_top": {"neighbours": {"C": {"count": 2, "shortest_Å": 1.98, "mean_Å": 2.02}, "Mo": {"count": 7, "shortest_Å": 2.59, "mean_Å": 2.85}}, "charge_e": 0.39, "volume_Å³": 13.2, "moment_μB": 0.0}, "moving_most_across_the_top": "the guest", "at_the_end": {"neighbours": {"C": {"count": 1, "shortest_Å": 2.17, "mean_Å": 2.17}, "Mo": {"count": 8, "shortest_Å": 2.62, "mean_Å": 2.8}}, "charge_e": 0.18, "volume_Å³": 12.8, "moment_μB": 0.0}, "jump_Å": 2.52, "neighbours_left_behind": 7, "other_atoms_that_moved_over_1_Å": [], "band": [[0.0, 0.0], [0.4, 0.07], [0.8, 0.25], [1.3, 0.36], [1.7, 0.29], [2.2, 0.0], [2.5, -0.12]], "moved_with_spin": false, "rise_in_the_cell's_pressure_from_start_to_top_GPa": 0.17, "estimated_change_at_a_relaxed_volume_eV": {"barrier": 0.0}}}], "run_times": ["r²SCAN relaxations and elastic bands in our DFT code, for a hop into a vacancy, 4 runs (107 atoms): 26 to 34 s each on one H200.", "searches for lower electronic states, and single points in r²SCAN, PBEsol and RPBE, in our DFT code, 5 runs (107 to 108 atoms): 27 to 96 s each on one H200.", "a search for paths on the learned potential PET-MAD-S 1.6, 4 runs (107 atoms): 45 to 537 s each on 4 vCPUs (AMD EPYC, Intel Xeon).", "r²SCAN relaxations and elastic bands in our DFT code, for a hop into a vacancy, 4 runs (107 atoms): 15 to 27 s each on one H100.", "searches for lower electronic states, and single points in r²SCAN, PBEsol and RPBE, in our DFT code, 10 runs (107 to 108 atoms): 29 to 82 s each on one H100.", "r²SCAN relaxations in our DFT code, of a guest on the host's site, 4 runs (108 atoms): 107 to 197 s each on 8 vCPUs (AMD EPYC 9755).", "r²SCAN relaxation of an element's crystal in our DFT code, 2 runs (1 to 2 atoms): 9 s each on 8 vCPUs (AMD EPYC).", "PBEsol relaxation of an element's crystal in our DFT code, 2 runs (1 to 2 atoms): 6 to 7 s each on 8 vCPUs (AMD EPYC).", "RPBE relaxation of an element's crystal in our DFT code, 2 runs (1 to 2 atoms): 6 to 7 s each on 8 vCPUs (AMD EPYC)."]}